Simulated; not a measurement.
{"formula": "Sr2CuO3", "space_group": "Immm", "property": "shifts of the vibrations at Γ with pressure", "method": {"name": "harmonic modes at Γ, from force constants by displacements in r²SCAN, in cells with 2% less and more volume, with the shape and atoms relaxed, in the same magnetic order", "program": "The DFT code, with our own scripts for the modes and their slopes", "known_error": "We haven't tested a magnet's slopes against measurement, but in 14 insulators without moments, half of 62 measured slopes, all under 10 cm⁻¹ per GPa, were met within 0.4."}, "notes": ["A Grüneisen parameter is −d ln ν/d ln V, and a slope is that times the frequency over the bulk modulus, both at zero pressure and 0 K.", "In our tests, two codes' Grüneisen parameters differed by up to 0.15 for lines above 170 cm⁻¹, and mostly by up to 0.4 for those from 90 to 150, and none under 90 was compared. For a line near 90 cm⁻¹ that pressure softens fast, they were −5.9 and −4.4.", "Polar modes are taken at their transverse frequencies.", "The magnetic order lowers the symmetry, and so splits some lines. Their means are given.", "The remaining notes are on the crystal's structure and ground state.", "r²SCAN can choose the wrong magnetic order, or give one to a crystal that really has none."], "caution": "The crystal's structure or ground state is in some doubt; see the notes after the results.", "values": {"highest_mode_slope_cm-1_per_GPa": 8.9, "highest_mode_gruneisen_parameter": 1.78, "least_gruneisen_parameter_of_modes_from_50_cm-1": 0.97, "modes": [{"frequency_cm-1": 120, "symmetry": "B2g", "allowed_in": "Raman", "gruneisen_parameter": 1.0, "slope_cm-1_per_GPa": 1.2, "kinetic_energy_and_motion": "Sr 93%"}, {"frequency_cm-1": 127, "symmetry": "B3g", "allowed_in": "Raman", "gruneisen_parameter": 1.3, "slope_cm-1_per_GPa": 1.5, "kinetic_energy_and_motion": "Sr 98%"}, {"frequency_cm-1": 204, "symmetry": "Ag", "allowed_in": "Raman", "gruneisen_parameter": 1.6, "slope_cm-1_per_GPa": 3.1, "kinetic_energy_and_motion": "Sr 99%"}, {"frequency_cm-1": 207, "symmetry": "B2g", "allowed_in": "Raman", "gruneisen_parameter": 2.65, "slope_cm-1_per_GPa": 5.2, "kinetic_energy_and_motion": "O 93%"}, {"frequency_cm-1": 316, "symmetry": "B3g", "allowed_in": "Raman", "gruneisen_parameter": 1.62, "slope_cm-1_per_GPa": 4.8, "kinetic_energy_and_motion": "O 98%"}, {"frequency_cm-1": 333, "symmetry": "B2u", "allowed_in": "infrared", "gruneisen_parameter": 1.43, "slope_cm-1_per_GPa": 4.5, "kinetic_energy_and_motion": "O 77%, Cu 22%"}, {"frequency_cm-1": 402, "symmetry": "B1u", "allowed_in": "infrared", "gruneisen_parameter": 1.13, "slope_cm-1_per_GPa": 4.3, "kinetic_energy_and_motion": "O 78%, Cu 21%"}, {"frequency_cm-1": 458, "symmetry": "B1u", "allowed_in": "infrared", "gruneisen_parameter": 1.32, "slope_cm-1_per_GPa": 5.7, "kinetic_energy_and_motion": "O 90%; stretches Cu–O"}, {"frequency_cm-1": 480, "symmetry": "Ag", "allowed_in": "Raman", "gruneisen_parameter": 0.97, "slope_cm-1_per_GPa": 4.4, "kinetic_energy_and_motion": "O 99%; stretches Cu–O"}, {"frequency_cm-1": 528, "symmetry": "B2u", "allowed_in": "infrared", "gruneisen_parameter": 1.78, "slope_cm-1_per_GPa": 8.9, "kinetic_energy_and_motion": "O 89%; stretches Cu–O"}], "other_modes_as_cm-1_and_gruneisen_parameter": [[161, 1.8], [172, 1.69], [207, 1.85], [217, 2.03], [312, 1.34]], "bulk_modulus_GPa": 106, "percent_change_of_axes_for_1_percent_of_volume": {"a": 0.47, "b": 0.28, "c": 0.25}}, "structure": {"cell": {"a": 3.51, "b": 3.915, "c": 12.639}, "sites": [["Sr", "4i", 0, 0, 0.3528], ["Cu", "2a", 0, 0, 0], ["O", "2d", 0.5, 0, 0.5], ["O", "4i", 0, 0, 0.1544]], "relaxed_in": "r²SCAN", "starting_structure": "a measured one from the Crystallography Open Database"}, "ground_state": {"method": "r²SCAN", "program": "dft", "energy_above_hull_meV_per_atom": 0, "magnetic_order": "antiferromagnetic"}, "notes_on_the_results": {"notes": ["A separate calculation of its harmonic spectrum, by frozen waves, found no imaginary mode at its own wavevectors.", "The remaining notes are on the crystal's structure and ground state.", "Without a U, the gap in r²SCAN of a compound with moments on an open d shell can be several times too narrow."]}, "run_times": {"this_property": ["r²SCAN relaxation in a fixed cell, 7 runs (12 atoms, 240 k-points, spin-polarised): from 19 s (1 step) to 2.3 min (5 steps) on 16 vCPUs (AMD EPYC), summing to 6.4 min.", "r²SCAN finite-difference Γ-point phonons with their ground state, 3 runs (12 atoms, 135 k-points, spin-polarised): 7.9 to 9.4 min each on 16 vCPUs (AMD EPYC), summing to 26 min.", "Together these used 8.6 vCPU-hours."]}}